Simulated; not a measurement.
{"formula": "CsSnI3", "space_group": "Pnma", "property": "relaxed structure and ground state", "method": {"name": "PBE+D3", "program": "dft", "in_general": "The crystal is relaxed with density functional theory in a plane-wave PAW code, using PBE+D3, with spin. That is PBE, a GGA functional, with the D3(BJ) correction for dispersion forces. DFT starts from a learned potential's guess (PET-MAD or PET-OMat) where that lies near the starting structure, and from the starting structure too where the guess goes far. A few collinear magnetic orders are tried wherever a moment survives, and the relaxation keeps the starting symmetry unless such an order lowers it. All this is at 0 K, for perfectly ordered crystals, without zero-point energy, spin–orbit coupling or a Hubbard U.", "caveats": ["Spin–orbit coupling, which is left out, may narrow this gap. In our tests on 207 iodides, pooled over methods from PBE and r²SCAN to hybrids and G₀W₀, it took 0.2 eV off the gap in the median, and up to 0.5.", "Two forms have this group. This is the black perovskite, and the yellow form is calculated apart."]}, "values": {"volume_Å3_per_atom": 45.94, "density_g_per_cm3": 4.57, "formation_energy_eV_per_atom": -0.957, "band_gap_eV": 0.72, "least_direct_gap_eV": 0.72, "magnetic_order": "none"}, "structure": {"cell": {"a": 8.799, "b": 12.346, "c": 8.458}, "sites": [["Cs", "4c", 0.0648, 0.25, 0.5201], ["Sn", "4a", 0, 0, 0], ["I", "4c", 0.0005, 0.25, 0.0633], ["I", "8d", 0.2004, 0.532, 0.3033]], "relaxed_in": "PBE+D3", "starting_structure": "a calculated one from the Materials Project", "before_relaxation": {"space_group": "Pnma", "cell": {"a": 8.678, "b": 12.624, "c": 8.73}, "sites": [["Cs", "4c", 0.005, 0.25, 0.4906], ["Sn", "4a", 0, 0, 0], ["I", "4c", 0.0004, 0.25, 0.0198], ["I", "8d", 0.2024, 0.5083, 0.2972]]}}, "notes_on_the_results": {"notes": ["Relaxed CsSnI₃: space group Pnma, 20 atoms in the primitive cell, 45.94 Å³ per atom, 4.57 g/cm³", "Neighbours: Cs has 9 I at 3.86 to 4.63 Å [1 more I at 5.01 Å]. Sn has 6 I (2 at 3.13 and 4 at 3.14 Å) [SnI₆ octahedron]. I1 has 2 Sn at 3.13 Å (160° apart) and 3 Cs (2 at 3.90 and 1 at 4.63 Å). I2 has 2 Sn at 3.14 Å (153° apart) and 3 Cs (1 at 3.86, 1 at 4.11 and 1 at 4.15 Å).", "DFT ends in this structure both from the starting structure and from a learned potential's guess.", "Formation energy: −0.957 eV per atom, from bcc Cs (space group Im-3m), white Sn (space group I4_1/amd; PBE+D3 puts this form 49 meV per atom lower than grey Sn) and solid I₂ (space group Cmce).", "Magnetism: no moments survive from a start with parallel spins.", "Band gap (PBE+D3): 0.72 eV, direct, at Γ. Spin–orbit coupling, which is left out, may narrow this gap. In our tests on 207 iodides, pooled over methods from PBE and r²SCAN to hybrids and G₀W₀, it took 0.2 eV off the gap in the median, and up to 0.5."]}, "run_times": {"this_calculation": ["PBE+D3 single point, 2 runs (20 atoms, 18 k-points, spin-polarised): 2.2 min each on 4 vCPUs (Intel Xeon).", "PBE+D3 relaxation, 3 runs (20 atoms): from 11 s (54 k-points, 2 steps) to 18 s (24 k-points, 6 steps) on 16 vCPUs (AMD EPYC), summing to 42 s.", "PBE+D3 single point with band energies (20 atoms, 24 k-points, bands at 52 k-points): 34 s on 16 vCPUs (AMD EPYC).", "PBE+D3 single point with band energies, 4 runs (20 atoms, 24 k-points, bands at 10 k-points): 26 to 94 s each on 4 vCPUs, summing to 4.6 min.", "s-dftd3, D3 dispersion energies at several volumes (20 atoms): 2 s on 4 vCPUs (AMD EPYC).", "Together these used 56 vCPU-minutes."]}}